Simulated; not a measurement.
{"conductor": "TiSi2 (C54)", "space_group": "Fddd (70)", "shape": "a free-standing (111) film with both faces ending in Si that, as cut, lies 0.28 Å above the next layer, of Si", "atoms_in_the_bare_cut's_repeat": "Ti4Si10", "cover_on_the_upper_face": "Cl", "nominal_thickness_nm_at_r²SCAN's_lattice": 0.87, "series": ["The (111) films of TiSi2 (C54) with both faces ending in Si that, as cut, lies 0.28 Å above the next layer, of Si, with Cl on the upper face", "Covers on the 0.87 nm (111) film of TiSi2 (C54) with both faces ending in Si that, as cut, lies 0.28 Å above the next layer, of Si"], "about": "The ballistic conductance counts the channels that are open along the current, with the atoms at rest. It's the most that this perfect periodic structure could pass, with ideal contacts, and isn't a resistivity: a real line conducts far less once it's longer than a mean free path, and roughness can scatter its surface's states most.", "method": "Plane-wave PAW DFT in VASP, in r²SCAN, PBEsol and RPBE, at 450 eV, with the datasets Si, Cl and Ti_pv, about 13 Å of vacuum and no dipole correction. The structure is r²SCAN's, and in PBEsol and RPBE it's scaled evenly to that method's own bulk volume, without being relaxed again. The self-consistent run, which gives the work function, has a Gaussian smearing of 0.06 eV, and k-points that span 60 Å or more. In its fixed potential we took the bands and their slopes at 202 k-points in r²SCAN. Our own script then continued each level linearly across its cell of that mesh, found the chemical potential at 300 K, and averaged the number of open channels over the electrons' energies. The bulk's values are calculated likewise, along the same direction. The nominal thickness is that of a layer that holds the conductor's atoms at the bulk's mean volume for an atom. The adsorption energy is over the bare film and half of a molecule of Cl2, at 0 K and with no zero-point energy, so a negative one binds. 1 fΩ m² is 10⁻¹⁵ Ω m², and one quantum is 77.5 µS.", "structure_found_by": "It's a flat cut through the crystal. It keeps r²SCAN's bulk lattice along its plane, in the shortest repeat. PBEsol relaxed all its atoms, both as cut and from a shaken start with no symmetry. The shaken one ended no lower, to within 6 meV, so r²SCAN then relaxed the other. Longer repeats and other packings weren't searched, so it needn't be the lowest form, and a real film might reconstruct or break up. One Cl atom in each repeat was then set on the upper face at 6 places in turn, and the whole film was shaken and relaxed in PBEsol. Those ended up to 0.45 eV apart, and r²SCAN relaxed the lowest, in any symmetry that it nearly had and that cost it no energy. It did the same for the next that was over 0.02 eV higher, and this is the lower of the two. Other coverages, other orders and starts beneath the face weren't tried. The cover has one atom in each repeat of the bare film, or 4.4 per nm². It's perfectly ordered, so it changes the bands but scatters nothing. Its atoms lie 4.8 Å apart, in rows that are 4.7 Å apart and run at 0° to [1-10] and 76° to [10-1]. r²SCAN's relaxation has 0.1 eV of smearing, and k-points that span 40 Å or more. With those it also tried a start with parallel moments and one with mixed signs. No moment of 0.1 μB stayed that lowers the cell by 3 meV, so the final runs start with no spin.", "tests": "Our sums gave free electrons' exact conductance within 1% in one, two and three dimensions, but they can miscount at a node or a small gap, usually upwards, unless the mesh there is very fine. Several metals' bulk conductances are within about 1% of those that a second code, our DFT code, gave by another method, and CoSi's and CuAl2's within 3%. A finer mesh moved most tested bulks' by at most about 1%. In seven films, of Cu, Ru, Mo, NiAl, MoP, CoSi and NbAs, a cutoff of 600 eV, 5 Å more vacuum, denser k-points or a finer mesh for the bands moved r²SCAN's conductance by at most 1.1%, its excess energy by 0.4% and its work function by 0.03 eV (0.7%). ", "lab_check": "The conductance hasn't been checked against measurements. The work functions missed our check, on 24 clean faces of ten elements, in films of 1.5 nm or more, against Derry, Kern and Worth's recommended values (as arXiv:1902.07811 quotes them). On average r²SCAN's were 0.28 eV (5.9%) off, PBEsol's 0.20 eV (4.2%) and RPBE's 0.41 eV (8.7%), mostly too low, where our mark was 5%. Their changes between faces were 38 to 43% off, against a mark of 35%, though about 89% had the right sign.", "doubts": ["Some of these results are doubtful; see the notes after them."], "results": {"r²SCAN": {"ballistic_conductance_along": {"[1-10]": {"in_quanta_of_2e2_over_h_per_nm_of_width": 4.3, "per_area_of_the_cross_section_per_fOhm_m2": 0.384, "the_bulk's_per_fOhm_m2": 0.622, "over_the_bulk's": 0.617, "over_the_bare_film's": 0.85, "quanta_with_the_chemical_potential_shifted_by_eV": {"-0.2": 5.35, "-0.1": 3.86, "+0.1": 4.42, "+0.2": 3.92}, "conductivity_over_the_bulk's_if_all_states_had_one_lifetime": 0.326}, "[10-1]": {"in_quanta_of_2e2_over_h_per_nm_of_width": 4.21, "per_area_of_the_cross_section_per_fOhm_m2": 0.376, "the_bulk's_per_fOhm_m2": 0.583, "over_the_bulk's": 0.645, "over_the_bare_film's": 0.924, "quanta_with_the_chemical_potential_shifted_by_eV": {"-0.2": 4.0, "-0.1": 3.69, "+0.1": 4.32, "+0.2": 4.11}, "conductivity_over_the_bulk's_if_all_states_had_one_lifetime": 0.35}}, "density_of_states_at_the_chemical_potential_per_eV_and_atom_of_the_conductor": 0.42, "the_bulk's_density_of_states": 0.356, "mean_of_the_two_faces'_work_functions_eV": 4.94, "adsorption_energy_eV_per_atom": -2.0}, "PBEsol": {"lengths_scaled_by": 0.9958, "ballistic_conductance_along": {"[1-10]": {"in_quanta_of_2e2_over_h_per_nm_of_width": 4.53, "per_area_of_the_cross_section_per_fOhm_m2": 0.406, "the_bulk's_per_fOhm_m2": 0.624, "over_the_bulk's": 0.651, "over_the_bare_film's": 0.869, "quanta_with_the_chemical_potential_shifted_by_eV": {"-0.2": 5.48, "-0.1": 3.91, "+0.1": 4.53, "+0.2": 4.08}, "conductivity_over_the_bulk's_if_all_states_had_one_lifetime": 0.338}, "[10-1]": {"in_quanta_of_2e2_over_h_per_nm_of_width": 4.06, "per_area_of_the_cross_section_per_fOhm_m2": 0.364, "the_bulk's_per_fOhm_m2": 0.586, "over_the_bulk's": 0.621, "over_the_bare_film's": 0.886, "quanta_with_the_chemical_potential_shifted_by_eV": {"-0.2": 4.06, "-0.1": 3.51, "+0.1": 4.19, "+0.2": 4.2}, "conductivity_over_the_bulk's_if_all_states_had_one_lifetime": 0.333}}, "density_of_states_at_the_chemical_potential_per_eV_and_atom_of_the_conductor": 0.467, "the_bulk's_density_of_states": 0.38, "mean_of_the_two_faces'_work_functions_eV": 4.88, "adsorption_energy_eV_per_atom": -1.96}, "RPBE": {"lengths_scaled_by": 1.0101, "ballistic_conductance_along": {"[1-10]": {"in_quanta_of_2e2_over_h_per_nm_of_width": 4.34, "per_area_of_the_cross_section_per_fOhm_m2": 0.384, "the_bulk's_per_fOhm_m2": 0.613, "over_the_bulk's": 0.626, "over_the_bare_film's": 0.854, "quanta_with_the_chemical_potential_shifted_by_eV": {"-0.2": 5.61, "-0.1": 4.06, "+0.1": 4.37, "+0.2": 3.98}, "conductivity_over_the_bulk's_if_all_states_had_one_lifetime": 0.334}, "[10-1]": {"in_quanta_of_2e2_over_h_per_nm_of_width": 4.22, "per_area_of_the_cross_section_per_fOhm_m2": 0.373, "the_bulk's_per_fOhm_m2": 0.576, "over_the_bulk's": 0.648, "over_the_bare_film's": 0.929, "quanta_with_the_chemical_potential_shifted_by_eV": {"-0.2": 4.24, "-0.1": 3.75, "+0.1": 4.31, "+0.2": 4.16}, "conductivity_over_the_bulk's_if_all_states_had_one_lifetime": 0.356}}, "density_of_states_at_the_chemical_potential_per_eV_and_atom_of_the_conductor": 0.469, "the_bulk's_density_of_states": 0.397, "mean_of_the_two_faces'_work_functions_eV": 4.83, "adsorption_energy_eV_per_atom": -1.71}}, "agreement_on_the_conductance_per_area": {"[1-10]": {"range_across_methods_as_percent_of_their_mean": 6, "it_is": "below the bulk's in every method"}, "[10-1]": {"range_across_methods_as_percent_of_their_mean": 3, "it_is": "below the bulk's in every method"}}, "inside_the_film": {"about": "In r²SCAN. The shares of the conductance along [1-10] weigh each state by its projections on the atoms' spheres, which favour d orbitals.", "layers": 14, "spacings_of_the_top_layers_in_the_bulk_and_here_A": [[0.279, 0.404], [0.93, 0.665], [0.326, 0.412]], "the_cover": {"atoms_per_nm2": 4.4, "height_over_the_conductor's_highest_atom_A": 1.99, "bonds_within_1.25_times_its_shortest_A": {"Si": [2.07]}, "percent_of_the_conductance": 1.0}, "percent_of_the_conductance_by_layer_from_the_top": [["Si", 3.0], ["Si", 4.1], ["Si", 5.7], ["Ti", 17.5], ["Ti", 18.6], ["Si", 1.9], ["Si", 1.9], ["Si", 1.9], ["Si", 1.9], ["Ti", 16.9], ["Ti", 16.5], ["Si", 2.7], ["Si", 3.3], ["Si", 3.1]]}, "structure_in_r²SCAN": {"repeat_A": [[4.7607, 0.0, 0.0], [1.2005, 4.7372, 0.0]], "currents'_directions": {"[1-10]": [1.0, 0.0, 0.0], "[10-1]": [0.246, 0.969, 0.0]}, "atoms_A": [["Si", 5.435, 1.76, 7.434], ["Si", 7.129, 4.211, 7.736], ["Si", 3.465, 1.527, 8.766], ["Ti", 4.716, 3.743, 8.942], ["Ti", 5.901, 0.946, 9.954], ["Si", 7.11, 3.167, 10.154], ["Si", 4.743, 5.08, 11.174], ["Si", 4.676, 2.57, 11.436], ["Si", 7.017, 4.529, 12.315], ["Ti", 7.093, 1.999, 12.783], ["Ti", 4.687, 3.859, 13.587], ["Si", 4.759, 1.327, 13.999], ["Si", 7.049, 3.679, 14.664], ["Si", 2.413, 0.91, 15.069], ["Cl", 2.531, 1.435, 17.063]]}, "notes_on_the_results": {"doubts": ["Of the bare film. An atom moved by 0.7 Å from the ideal cut, so this has partly rebuilt itself, and may no longer have the named faces or the crystal's packing."]}, "run_times": ["r²SCAN relaxation of a bulk crystal, in VASP, 4 runs (2 to 6 atoms): 14 to 345 s each on 16 vCPUs (AMD EPYC, Intel Xeon).", "r²SCAN bands of a bulk crystal, in VASP (6 atoms): 865 s on 32 vCPUs (AMD EPYC).", "PBEsol relaxation of a bulk crystal, in VASP, 4 runs (2 to 6 atoms): 5 to 232 s each on 16 vCPUs (AMD EPYC, Intel Xeon).", "PBEsol bands of a bulk crystal, in VASP (6 atoms): 338 s on 32 vCPUs (Intel Xeon).", "RPBE relaxation of a bulk crystal, in VASP, 4 runs (2 to 6 atoms): 10 to 154 s each on 16 vCPUs (AMD EPYC, Intel Xeon).", "RPBE bands of a bulk crystal, in VASP (6 atoms): 447 s on 32 vCPUs (AMD EPYC).", "PBEsol relaxation of a film, in VASP, 10 runs (14 to 15 atoms): 202 to 2,657 s each on 16 vCPUs (AMD EPYC, Intel Xeon).", "r²SCAN relaxation of a film, in VASP, 3 runs (14 to 15 atoms): 2,848 to 4,092 s each on 16 vCPUs (AMD EPYC).", "r²SCAN single point of a film, in VASP, 7 runs (14 to 15 atoms): 803 to 2,025 s each on 16 vCPUs (AMD EPYC, Intel Xeon).", "r²SCAN bands of a film, in VASP, 2 runs (14 to 15 atoms): 2,763 to 2,846 s each on 16 vCPUs (AMD EPYC, Intel Xeon).", "r²SCAN single point of a bulk crystal, in VASP, 2 runs (2 to 6 atoms): 27 to 905 s each on 16 vCPUs (AMD EPYC).", "PBEsol bands of a film, in VASP, 2 runs (14 to 15 atoms): 1,292 to 1,542 s each on 16 vCPUs (AMD EPYC).", "PBEsol single point of a bulk crystal, in VASP, 2 runs (2 to 6 atoms): 9 to 405 s each on 16 vCPUs (AMD EPYC, Intel Xeon).", "RPBE bands of a film, in VASP, 2 runs (14 to 15 atoms): 1,062 to 1,179 s each on 16 vCPUs (Intel Xeon).", "RPBE single point of a bulk crystal, in VASP, 2 runs (2 to 6 atoms): 9 to 542 s each on 16 vCPUs (AMD EPYC, Intel Xeon).", "r²SCAN relaxation of a film, in VASP, which ended unfinished (15 atoms): 11,334 s on 16 vCPUs (AMD EPYC).", "r²SCAN relaxation of a molecule, in VASP, 2 runs (2 atoms): 20 to 36 s each on 16 vCPUs (Intel Xeon).", "r²SCAN single point of a molecule, in VASP (2 atoms): 18 s on 16 vCPUs (AMD EPYC).", "PBEsol single point of a film, in VASP (14 atoms): 367 s on 16 vCPUs (AMD EPYC).", "PBEsol relaxation of a molecule, in VASP, 2 runs (2 atoms): 10 to 11 s each on 16 vCPUs (Intel Xeon).", "PBEsol single point of a molecule, in VASP (2 atoms): 6 s on 16 vCPUs (Intel Xeon).", "RPBE single point of a film, in VASP (14 atoms): 708 s on 16 vCPUs (Intel Xeon).", "RPBE relaxation of a molecule, in VASP, 2 runs (2 atoms): 8 to 14 s each on 16 vCPUs (AMD EPYC).", "RPBE single point of a molecule, in VASP (2 atoms): 9 s on 16 vCPUs (AMD EPYC)."]}